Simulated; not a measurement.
{"formula": "BiCrO4", "space_group": "Cmmm", "property": "orbital make-up of the electronic states", "method": {"name": "r²SCAN+U (U = 1 eV on Cr), with Löwdin's projections of the states", "program": "our DFT code", "known_error": "In our tests on eleven compounds of Cr to Ni, VASP's U, which acts on other orbitals than our DFT code's, gave the d states 1 to 9 points more of the valence edge, in one made the lowest empty state another band's, and moved the d states' centre up by up to 0.4 eV and the anion's p down by up to 0.6 in the five where those were compared, while another choice of orbitals often changes a share by 10 to 60% of itself."}, "notes": ["Our DFT code projects the states on free atoms' orbitals, made orthogonal by Löwdin's method, and our own script averages over energy, so counts and shares are approximate.", "A shell's centre is the mean energy of the middle 80% of its filled states, over all its element's atoms, and its marks are the means around their 10% and 90% points. Its count includes its share of the bonds, so a formally empty shell has one too.", "What a shell has below the lowest energy that is counted, as in the 2s bands of N, O and F, is left out, so its count can be short.", "Energies are from the valence-band top, and states are counted down to −12 eV, or −17 for Bi 6s. A shell may have gaps between its marks, so its centre is a mean and needn't be a level. Weight in a distant band can pull a mark far out, and the centre too.", "The U lowers the filled states of the shell that it acts on and raises the empty ones, so these figures depend on its size.", "The shares of the highest filled and the lowest empty state are means over any states that are degenerate with them. Those within 0.3 eV can differ, since a flatter band nearby can outweigh that state.", "The rest of the states lies in shells that aren't named, such as most elements' outer s, or in no orbital, as between the atoms. Most metals' empty p shells aren't projected on, so their neighbours' counts and shares take in part of that weight.", "These states are calculated without spin–orbit coupling, which would split Bi 6p.", "The remaining notes are on the crystal's structure and ground state.", "In our tests on oxides, the gap in r²SCAN with a U missed measured ones by 0.5 eV on average, and was about as often too wide as too narrow.", "r²SCAN+U can choose the wrong magnetic order, or give one to a crystal that really has none."], "caution": "The crystal's structure or ground state is in some doubt; see the notes after the results.", "values": {"filled_shells": {"Bi 6s": {"electrons_per_atom": 1.0, "centre_eV": -10.07, "lower_mark_eV": -10.8, "upper_mark_eV": -6.6}, "Bi 6p": {"electrons_per_atom": 1.1, "centre_eV": -5.34, "lower_mark_eV": -6.6, "upper_mark_eV": -2.9}, "Cr 3d": {"electrons_per_atom": 4.0, "centre_eV": -2.47, "lower_mark_eV": -5.2, "upper_mark_eV": -0.5}, "O 2p": {"electrons_per_atom": 5.0, "centre_eV": -3.46, "lower_mark_eV": -6.4, "upper_mark_eV": -1.5}}, "shares_within_0.3_eV_of_the_valence_band_top_percent": {"O 2p": 49, "Cr 3d": 46, "Bi 6p": 1, "Bi 6s": 1, "the rest": 3}, "shares_within_0.3_eV_of_the_conduction_band_bottom_percent": {"Cr 3d": 32, "O 2p": 32, "Bi 6s": 22, "the rest": 13}, "shares_of_the_highest_filled_state_percent": {"O 2p": 51, "Cr 3d": 44, "Bi 6s": 1, "the rest": 3}, "shares_of_the_lowest_empty_state_percent": {"Cr 3d": 44, "O 2p": 25, "Bi 6s": 19, "the rest": 12}}, "structure": {"cell": {"a": 6.545, "b": 6.675, "c": 3.232}, "sites": [["Bi", "2a", 0, 0, 0], ["Cr", "2c", 0.5, 0, 0.5], ["O", "4g", 0.3169, 0, 0], ["O", "4j", 0, 0.2044, 0.5]], "relaxed_in": "r²SCAN+U (U = 1 eV on Cr)", "starting_structure": "a calculated one from the Open Quantum Materials Database"}, "ground_state": {"method": "r²SCAN+U", "program": "our DFT code", "energy_above_hull_meV_per_atom": 145, "magnetic_order": "antiferromagnetic"}, "notes_on_the_results": {"notes": ["The remaining notes are on the crystal's structure and ground state.", "Another structure of this formula, one built by analogy with a form of BiVO₄, in space group I4_1/a, lies 83 meV per atom below the crystal.", "In its magnetic order, a distortion shifts atoms by up to 0.01 Å, which is averaged out in the structure that is given.", "The electrons with a U may settle in several states, and this is the lowest that a search found in this cell."]}, "run_times": {"this_property": ["Our DFT code, r²SCAN+U single point with density of states (12 atoms, 162 k-points, 1,224-point k-mesh for the density of states, spin-polarised): 33 s on 16 vCPUs (Intel Xeon)."]}}